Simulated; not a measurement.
{"formula": "Rb2Fe2Br7", "space_group": "P1", "property": "relaxed structure and formation energy", "method": {"name": "r²SCAN+U+rVV10 (U = 2.5 eV on Fe)", "program": "dft", "known_error": "On oxides and halides with a U in our tests, it missed measured formation enthalpies by 0.03 eV per atom and volumes by 2% on average. Its competing phases and elements may have used any of our builds. Put on one zero, their energies agreed within 0.13 meV per atom in nine of ten, but about one magnetic run in fifty ended in another state."}, "notes": ["A learned potential took the relaxation's first steps, and DFT finished it. No distortion of lower symmetry was looked for, except any that an order of spins or orbitals brings, so the crystal may be unstable against one.", "The hull is built from a list of measured and predicted phases of these elements, in the same method. Most of those were relaxed by a learned potential and then loosely by DFT, which in a few left the potential's cell as it was.", "The energies of the metals with a U, and of O₂, F₂ and Cl₂, each have a shift that is fitted to measured formation enthalpies.", "A label such as Rb1 counts that element's sites, in the structure's order.", "The formation energy is relative to bcc Rb, Fe's fitted energy and solid Br₂.", "Our list of phases has no other structure of this formula, so none was compared.", "Its gap is called direct or indirect in the zone of the magnetic cell, which is twice as large as the crystal's primitive cell and folds its bands.", "In our tests on five chlorides and bromides, the gap in r²SCAN with a U was up to 1.5 eV too narrow.", "r²SCAN+U+rVV10 can choose the wrong magnetic order, or give one to a crystal that really has none.", "With a U, an order of the d orbitals can distort a crystal far more than it really does."], "caution": "Some of these results are doubtful; see the notes after them.", "values": {"formation_energy_eV_per_atom": -1.177, "energy_above_hull_meV_per_atom": 59, "band_gap_eV": 0.99, "gap_is_direct": true, "least_direct_gap_eV": 0.99, "density_g_per_cm3": 3.7, "volume_Å3_per_atom": 34.37, "magnetic_order": "antiferromagnetic", "kind_of_order_is_decided_in_this_method": true, "net_moment_μB_per_formula_unit": 0.0, "dimensions_of_bonding": 3, "is_polar": true, "nearest_neighbours_Å": {"Fe–Br": 2.34, "Rb–Br": 3.36}, "neighbours": {"Rb1": "9 Br at 3.47 to 3.85 Å", "Rb2": "8 Br at 3.36 to 3.73 Å [RbBr₈ cube; 1 more Br at 4.40 Å]", "Fe1": "4 Br (2 at 2.34, 1 at 2.35 and 1 at 2.39 Å) [FeBr₄ tetrahedron, angles 103 to 116°]", "Fe2": "4 Br at 2.42 to 2.64 Å [FeBr₄, with angles of 99 to 138°]", "Br1 and Br7": "1 Fe at 2.35 to 2.45 Å and 2 Rb at 3.43 to 3.85 Å", "Br2": "2 Fe at 2.39 and 2.64 Å (116° apart) and 1 Rb at 3.50 Å", "Br3, Br4, Br5 and Br6": "1 Fe at 2.34 to 2.43 Å and 3 Rb at 3.36 to 3.73 Å"}, "lowest_mixture_of_other_formulas": [{"formula": "Rb3Fe2Br9", "space_group": "P6_3/mmc", "share_of_atoms": 0.636, "formation_energy_eV_per_atom": -1.287, "structure_is_by_analogy": true}, {"formula": "RbFeBr3", "space_group": "P6_3/mmc", "share_of_atoms": 0.227, "formation_energy_eV_per_atom": -1.331, "structure_is_by_analogy": true}, {"formula": "FeBr2", "space_group": "P-3m1", "share_of_atoms": 0.136, "formation_energy_eV_per_atom": -0.838, "structure_is_from": "the Materials Project"}], "energy_above_that_mixture_meV_per_atom": 59}, "structure": {"cell": {"a": 6.032, "b": 7.192, "c": 9.181, "alpha": 107.78, "beta": 93.93, "gamma": 90.68}, "sites": [["Rb", "1a", 0, 0, 0], ["Rb", "1a", 0.4928, 0.5419, 0.4846], ["Fe", "1a", 0.1847, 0.0376, 0.4915], ["Fe", "1a", 0.3943, 0.4547, 0.9233], ["Br", "1a", 0.361, 0.8526, 0.2758], ["Br", "1a", 0.4918, 0.1833, 0.6704], ["Br", "1a", 0.4928, 0.7519, 0.8657], ["Br", "1a", 0.51, 0.2914, 0.1095], ["Br", "1a", 0.9797, 0.2672, 0.4099], ["Br", "1a", 0.9837, 0.8276, 0.5892], ["Br", "1a", 0.9874, 0.4393, 0.8981]], "relaxed_in": "r²SCAN+U+rVV10 (U = 2.5 eV on Fe)", "before_relaxation": {"source": "a calculated one from the Alexandria database", "space_group": "C2/m", "cell": {"a": 10.67, "b": 13.344, "c": 6.903, "beta": 98.99}, "sites": [["Rb", "4g", 0, 0.2932, 0], ["Fe", "4i", 0.2192, 0, 0.4302], ["Br", "2c", 0, 0, 0.5], ["Br", "4i", 0.357, 0, 0.7346], ["Br", "8j", 0.2442, 0.1487, 0.2491]]}}, "notes_on_the_results": {"notes": ["The crystal's relaxation began in space group C2/m with 11 atoms in the primitive cell, and didn't keep that symmetry.", "Through its 4 Br, each Fe shares a corner with 1 Fe (Fe–Br–Fe 116°). That count leaves out Rb.", "Occupations of the d shells' natural orbitals, out of 1 for each spin, with U = 2.5 eV on Fe: Fe1, majority 1.00 × 5 and minority 0.29, 0.27, 0.25, 0.12 × 2; Fe2, majority 1.00 × 4, 0.99 and minority 0.99, 0.15, 0.08, 0.06, 0.05.", "The electrons with a U may settle in several states, and this is the lowest that a search found in this cell. The orbitals with a U have less symmetry than the starting structure, and the atoms were free to follow."]}, "run_times": {"relaxation_and_ground_state": ["The learned potential PET-OMat, first guess at the structure, which DFT may not use (11 atoms): 8 s on 4 vCPUs (Intel Xeon).", "r²SCAN+U+rVV10 single point, 2 runs (11 atoms, 24 k-points, spin-polarised): 83 s to 3.9 min each on 4 vCPUs (Intel Xeon).", "r²SCAN+U+rVV10 single point, 15 runs (spin-polarised): from 12 s (11 atoms, 4×4×4 k-mesh, light settings) to 79 s (22 atoms, 32 k-points, light settings) on 16 vCPUs, summing to 8.8 min.", "r²SCAN+U+rVV10 relaxation, 3 runs (11 atoms, spin-polarised): from 67 s (48 k-points, 2 steps) to 3.0 min (24 k-points, 18 steps) on 16 vCPUs, summing to 5.8 min.", "r²SCAN+U+rVV10 single point (11 atoms, 48 k-points, light settings): 18 s on 4 vCPUs (Intel Xeon).", "r²SCAN+U+rVV10 single point, 49 runs: from 10 s (22 atoms, 24 k-points, spin-polarised, light settings) to 88 s (22 atoms, 64 k-points, spin-polarised) on 16 vCPUs, summing to 22 min.", "r²SCAN+U+rVV10 relaxation, 16 runs (spin-polarised): from 19 s (11 atoms, 48 k-points, 2 steps) to 3.7 min (22 atoms, 24 k-points, 10 steps) on 16 vCPUs, summing to 24 min.", "r²SCAN+U+rVV10 search for the lowest filling of the orbitals, 3 runs (spin-polarised, light settings): from 1.7 min (11 atoms, 8 k-points) to 16 min (22 atoms, 4 k-points) on 4 vCPUs (Intel Xeon), summing to 22 min.", "r²SCAN+U+rVV10 search for the lowest filling of the orbitals (22 atoms, 4 k-points, spin-polarised, light settings): 31 s on 16 vCPUs (Intel Xeon).", "r²SCAN+U+rVV10 single point, 47 runs (spin-polarised): from 12 s (22 atoms, 8 k-points, light settings) to 2.2 min (22 atoms, 32 k-points, light settings) on 16 vCPUs (Intel Xeon), summing to 42 min.", "r²SCAN+U+rVV10 single point, 2 runs (11 atoms): 44 s (60 k-points, light settings) and 1.8 min (30 k-points, spin-polarised) on 4 vCPUs (Intel Xeon).", "r²SCAN+U+rVV10 relaxation, 12 runs (spin-polarised): from 42 s to 5.3 min (both of those: 11 atoms, 120 k-points, 2 steps) on 16 vCPUs (Intel Xeon), summing to 26 min.", "r²SCAN+U+rVV10 single point with band energies, 2 runs (22 atoms, 4×4×4 k-mesh, spin-polarised): 2.2 min (bands at 51 k-points) and 2.6 min (bands at 144 k-points) on 16 vCPUs (Intel Xeon).", "Together these used 38 vCPU-hours."]}}